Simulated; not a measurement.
{"formula": "BaVAs2O8", "space_group": "P2_1/c", "property": "orbital make-up of the electronic states", "method": {"name": "r²SCAN+U (U = 1 eV on V), with Löwdin's projections of the states", "program": "our DFT code", "known_error": "In our tests on eleven compounds of Cr to Ni, VASP's U, which acts on other orbitals than our DFT code's, gave the d states 1 to 9 points more of the valence edge, in one made the lowest empty state another band's, and moved the d states' centre up by up to 0.4 eV and the anion's p down by up to 0.6 in the five where those were compared, while another choice of orbitals often changes a share by 10 to 60% of itself."}, "notes": ["Our DFT code projects the states on free atoms' orbitals, made orthogonal by Löwdin's method, and our own script averages over energy, so counts and shares are approximate.", "A shell's centre is the mean energy of the middle 80% of its filled states, over all its element's atoms, and its marks are the means around their 10% and 90% points. Its count includes its share of the bonds, so a formally empty shell has one too.", "What a shell has below the lowest energy that is counted, as in the 2s bands of N, O and F, is left out, so its count can be short.", "Energies are from the valence-band top, and states are counted down to −12 eV, or −17 for Ba 5p and As 4s. A shell may have gaps between its marks, so its centre is a mean and needn't be a level. Weight in a distant band can pull a mark far out, and the centre too.", "The U lowers the filled states of the shell that it acts on and raises the empty ones, so these figures depend on its size.", "The shares of the highest filled and the lowest empty state are means over any states that are degenerate with them. Those within 0.3 eV can differ, since a flatter band nearby can outweigh that state.", "The rest of the states lies in shells that aren't named, such as most elements' outer s, or in no orbital, as between the atoms. Most metals' empty p shells aren't projected on, so their neighbours' counts and shares take in part of that weight.", "The empty d shell of Ba is projected on for the shares, and not for the counts.", "The d shell of Ba is wide enough to take in part of the neighbours' states, so its weight in the filled states can be too high.", "These states are calculated without spin–orbit coupling, which would split Ba 5p.", "The remaining notes are on the crystal's structure and ground state.", "A real form can lie above another if it is made at high pressure or temperature. DFT can also misrank two forms, as r²SCAN puts rutile above anatase, and hcp Co above bcc.", "r²SCAN+U can choose the wrong magnetic order, or give one to a crystal that really has none.", "A U can give moments to a compound with one d electron that really has none, as it does the metal SrVO₃, and VO₂, whose ions really pair."], "caution": "The crystal's structure or ground state is in some doubt; see the notes after the results.", "structure": {"cell": {"a": 7.58, "b": 14.676, "c": 6.781, "beta": 115.24}, "sites": [["Ba", "4e", 0.1794, 0.1222, 0.2132], ["V", "4e", 0.4807, 0.6498, 0.7006], ["As", "4e", 0.1678, 0.6814, 0.8984], ["As", "4e", 0.279, 0.5368, 0.2777], ["O", "4e", 0.0436, 0.1962, 0.8105], ["O", "4e", 0.1138, 0.6093, 0.076], ["O", "4e", 0.1511, 0.5124, 0.4169], ["O", "4e", 0.242, 0.7176, 0.5232], ["O", "4e", 0.3562, 0.6213, 0.8892], ["O", "4e", 0.3445, 0.0442, 0.6467], ["O", "4e", 0.3666, 0.2295, 0.6816], ["O", "4e", 0.4808, 0.5987, 0.43]], "relaxed_in": "r²SCAN+U (U = 1 eV on V)", "starting_structure": "a measured one from the Crystallography Open Database"}, "values": {"filled_shells": {"Ba 5p": {"electrons_per_atom": 5.9, "centre_eV": -11.4, "lower_mark_eV": -11.5, "upper_mark_eV": -10.4}, "V 3d": {"electrons_per_atom": 3.0, "centre_eV": -3.21, "lower_mark_eV": -6.0, "upper_mark_eV": 0.0}, "As 4s": {"electrons_per_atom": 0.5, "centre_eV": -9.82, "lower_mark_eV": -11.2, "upper_mark_eV": -7.3}, "As 4p": {"electrons_per_atom": 1.2, "centre_eV": -6.06, "lower_mark_eV": -8.2, "upper_mark_eV": -3.6}, "O 2p": {"electrons_per_atom": 5.0, "centre_eV": -3.71, "lower_mark_eV": -7.2, "upper_mark_eV": -1.9}}, "shares_within_0.3_eV_of_the_valence_band_top_percent": {"V 3d": 74, "O 2p": 22, "As 4p": 1, "As 4s": 1, "the rest": 2}, "shares_within_0.3_eV_of_the_conduction_band_bottom_percent": {"V 3d": 66, "O 2p": 24, "As 4s": 3, "Ba 5d": 2, "As 4p": 1, "the rest": 4}, "shares_of_the_highest_filled_state_percent": {"V 3d": 73, "O 2p": 23, "As 4p": 1, "As 4s": 1, "the rest": 2}, "shares_of_the_lowest_empty_state_percent": {"V 3d": 65, "O 2p": 23, "As 4s": 3, "Ba 5d": 2, "As 4p": 1, "the rest": 5}}, "ground_state": {"method": "r²SCAN+U", "program": "our DFT code", "energy_above_hull_meV_per_atom": 9, "magnetic_order": "antiferromagnetic", "kind_of_order_is_decided_in_this_method": false}, "notes_on_the_results": {"notes": ["The highest energy at which Ba 5p holds most of the states is −11.27 eV, and the next band begins 0.40 eV above that.", "The remaining notes are on the crystal's structure and ground state.", "The crystal lies 9 meV per atom above another structure of this formula, one from Alexandria in space group C2/m.", "The magnetic order is undecided, since the lowest states are too close to rank with confidence.", "The gap depends on the order: in r²SCAN+U and on the same k-points, another state, with a net moment of 0.5 μB per formula unit, has a gap that is 0.13 eV narrower.", "The electrons with a U may settle in several states, and this is the lowest that a search found in this cell."]}, "run_times": {"this_property": ["Our DFT code, r²SCAN+U single point with density of states, 2 runs (48 atoms, 48 k-points, 288-point k-mesh for the density of states, spin-polarised): 15 to 18 min each on 16 vCPUs (AMD EPYC).", "Of these, the runs added for the analysis of the shells (methods run: r²SCAN+U) used 4.1 vCPU-hours.", "Of these, the runs added for the analysis of the band edges (methods run: r²SCAN+U) used 4.8 vCPU-hours.", "A calculation may also rest on runs that weren't added for it."]}}